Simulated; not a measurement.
{"material": "amorphous SiO₂/largely crystalline HfO₂ with an oxide layer of 75% Mo and 25% P", "family": "dipole layers between amorphous silica and largely crystalline hafnia", "design": {"dopant": "Mo", "codopant": "P", "share": 25}, "added_cations_1e14_per_cm2": {"Mo": 5.44, "P": 1.81}, "method": "Learned potentials made this structure. NEP89 quenched the two films, and PET-MAD relaxed them, and then, with every mass set to 25 u, melted the middle of the stack at 5000 K, held it at 3200 K for 4.5 ps, cooled it to 1400 K in 9 ps and then to 100 K, and relaxed it. r²SCAN at 500 eV (PAW, Γ point, dipole correction) then relaxed it for up to 12 steps, towards 0.12 eV/Å. Atoms tagged 0 stayed where the potentials put them, and those tagged 2 moved as one body. The undoped stacks' and crystalline oxides' values were calculated beforehand in the DFT code, with the same PAW files. A threshold shift is the vacuum step of a blank, which is the same stack with a layer of HfO₂, less this stack's. In trials with P alone, no chain of bonds joined the silica to the hafnia in 3 of 16 cells. The shift of such a cell is that of two separate faces with the oxide between them, and not of a bonded gate stack.", "check_against_measurements": "This method missed its check: for six elements, differences between mean shifts were 0.32 V off, where 0.25 was allowed and predicting no change gives 0.44. That supports a large change's direction, and not its size. The other quantities are unchecked. No measured shift was compared for Mo. No measured shift was compared for P.", "limits": "There is no silicon channel, gate metal or fixed charge, and the layer was put at the interface by hand. The potentials have no explicit long-range electrostatics. PET-MAD's energies favour large dipoles more than r²SCAN's do, so it probably exaggerates differences between layers. The slab's free faces can set its gap. The melt's height is fixed by an assumed volume for each oxide, which the added thickness mostly repeats.", "note": "This is one small glass. Its step scatters from glass to glass by 0.6 to 1.2 V, depending on the layer, so only the mean of many is a prediction. A state's shares are as the DFT code divides it among the atoms, and another division would give other shares.", "zero_of_the_shifts": "The blank only adds HfO₂ to HfO₂, which should shift nothing, yet its vacuum step lies 0.26 ± 0.05 V from that of the stack with no layer, for an unknown cause. So the zero of these shifts is unsure by about that much, and those from the blank were mostly more negative than the measured ones. This layer's mean shift is negative from the blank and positive from the stack with no layer, so the calculation doesn't show which way it moves a threshold.", "r2SCAN": {"vacuum_step_hafnia_less_silica_eV": -2.372, "slab_gap_eV": 2.208, "highest_filled_state_shares": {"Si": 0.01, "O": 0.97, "Hf": 0.0, "Mo": 0.02, "P": 0.0}, "lowest_empty_state_shares": {"Si": 0.0, "O": 0.37, "Hf": 0.05, "Mo": 0.58, "P": 0.0}, "threshold_shift_V": 0.832, "largest_force_left_eV_per_angstrom": 0.188, "dopants": {"Mo": {"effective_coordination_number": 3.83, "oxygen_bond_angstrom": 1.789, "share_of_its_oxygens_on_Si": 0.2, "share_of_its_oxygens_on_Hf": 0.36}, "P": {"effective_coordination_number": 3.96, "oxygen_bond_angstrom": 1.537, "share_of_its_oxygens_on_Si": 0.12, "share_of_its_oxygens_on_Hf": 0.5}}, "Si_O_Si_bridges": 45, "oxygens_on_one_Si": 6, "O_O_bonds": 0}, "structure_from_the_learned_potentials": {"cell_angstrom": [10.5, 10.5, 31.0], "elements": "Si O Si O O O O Si Si Si O Si Si O O O O O Si O O O Si Si O O Si O O Si Si O Si O O O O O Si O O Si O O O O O Si Si O O O O Si Si O O O O O O Si Si O O O O Si O Si O O O Hf Hf O Hf Hf O Hf Hf O O O O O O O O O Hf Hf Hf O O O O O O O Hf Hf Hf Hf O O O O Hf O O O Hf O O Hf O O O O O Hf O O O O O Hf O O O O Hf O Hf Hf Hf Hf O O O O O Hf Mo O O O O P O Mo O Mo O O O O O O O O O O P O O O O Mo Mo O O Mo O", "tags": "1111100100001101100111010101011000010011100001010010110000011100101110112221112112112111112221111212111212121111121222121121221211121111121112211111111111111111111111111111111", "positions_angstrom": [[6.436, 6.944, 9.676], [3.406, 5.426, 10.754], [0.21, 3.678, 10.194], [3.264, 10.251, 12.35], [7.293, 0.372, 9.963], [4.228, 0.771, 6.046], [3.615, 0.023, 8.401], [10.394, 6.489, 10.193], [8.544, 1.323, 6.162], [1.654, 8.799, 6.666], [7.317, 7.693, 6.144], [6.32, 3.353, 6.198], [5.099, 2.633, 11.647], [7.502, 3.439, 9.807], [10.498, 6.438, 8.588], [9.725, 7.858, 10.647], [9.775, 2.46, 10.62], [3.289, 8.769, 6.497], [4.272, 9.977, 7.016], [6.935, 8.411, 10.015], [1.541, 4.248, 20.361], [0.654, 9.845, 11.996], [1.027, 1.058, 5.878], [6.058, 3.2, 9.177], [3.034, 5.487, 8.063], [5.212, 2.178, 10.108], [7.544, 6.204, 6.786], [2.285, 4.772, 13.237], [8.376, 9.32, 8.027], [4.787, 10.45, 12.883], [2.502, 3.111, 13.052], [3.107, 3.1, 7.172], [0.102, 6.146, 7.008], [7.594, 2.522, 5.614], [7.888, 10.376, 5.746], [7.898, 1.696, 12.468], [9.104, 5.886, 6.479], [1.35, 9.315, 8.208], [1.872, 0.42, 11.801], [9.837, 10.36, 9.834], [1.189, 6.488, 11.194], [2.081, 4.222, 7.708], [1.308, 1.248, 7.483], [0.946, 4.78, 6.7], [2.177, 1.953, 5.099], [1.306, 3.866, 11.354], [8.712, 1.345, 7.807], [7.064, 9.636, 11.041], [7.343, 9.203, 6.746], [6.665, 4.953, 6.206], [5.308, 1.436, 12.652], [1.139, 9.95, 5.619], [5.776, 9.542, 11.991], [4.062, 5.65, 9.305], [8.544, 0.18, 8.931], [5.803, 9.532, 7.138], [6.145, 2.661, 7.677], [0.892, 7.412, 6.358], [7.179, 6.339, 8.365], [3.611, 3.109, 11.89], [1.155, 3.624, 8.897], [9.846, 9.399, 11.148], [2.012, 0.276, 8.595], [4.918, 3.121, 5.361], [9.741, 4.999, 10.343], [10.025, 1.533, 5.517], [1.923, 0.731, 10.175], [2.102, 5.257, 11.681], [5.198, 4.55, 9.101], [3.613, 2.255, 5.872], [4.843, 7.058, 9.301], [8.43, 9.566, 11.927], [2.013, 9.559, 24.052], [9.019, 7.888, 25.182], [0.28, 5.451, 23.574], [0.216, 6.267, 21.697], [9.05, 2.555, 23.035], [8.866, 10.409, 18.125], [9.028, 4.462, 24.079], [3.499, 4.372, 20.326], [5.395, 7.766, 21.398], [7.27, 6.643, 25.31], [6.786, 4.13, 18.119], [7.358, 0.962, 22.72], [5.517, 1.496, 24.756], [5.189, 9.712, 20.444], [7.171, 8.747, 21.78], [5.607, 9.375, 16.665], [1.516, 7.206, 19.609], [2.323, 9.704, 20.015], [3.76, 0.16, 24.589], [7.261, 0.16, 24.6], [5.516, 7.896, 25.175], [3.719, 6.121, 21.524], [3.749, 3.551, 22.378], [8.963, 10.037, 20.435], [1.918, 1.516, 21.143], [3.772, 9.082, 25.892], [7.644, 0.61, 16.339], [9.02, 1.492, 24.772], [0.429, 0.159, 20.744], [0.312, 5.614, 19.726], [3.749, 0.699, 20.698], [3.78, 5.455, 23.572], [0.039, 5.615, 17.688], [2.019, 1.496, 24.754], [7.27, 6.126, 21.613], [2.008, 6.989, 23.375], [7.254, 5.484, 19.527], [3.866, 1.041, 22.736], [5.653, 1.686, 20.953], [3.779, 2.454, 19.535], [1.952, 2.529, 22.97], [5.53, 4.468, 24.069], [6.021, 7.15, 19.425], [0.259, 0.158, 24.599], [5.51, 6.988, 23.37], [3.769, 6.641, 25.313], [3.31, 7.815, 17.773], [0.265, 9.078, 25.9], [5.056, 10.318, 14.481], [6.986, 0.051, 20.804], [7.259, 9.081, 25.901], [4.683, 6.79, 12.807], [2.029, 4.466, 24.07], [0.27, 6.637, 25.319], [7.315, 3.498, 22.553], [7.285, 5.452, 23.572], [0.266, 3.537, 22.664], [5.611, 4.35, 20.285], [8.73, 4.26, 12.739], [5.518, 9.561, 24.04], [5.765, 2.744, 18.968], [0.348, 8.893, 21.73], [6.696, 8.032, 17.699], [9.01, 7.85, 21.502], [5.576, 2.558, 22.95], [2.016, 7.891, 25.18], [9.015, 6.822, 19.815], [9.605, 6.55, 15.242], [0.166, 0.957, 22.791], [9.022, 6.985, 23.374], [9.013, 9.555, 24.055], [2.055, 7.785, 21.47], [6.011, 5.755, 12.786], [4.287, 4.065, 16.492], [0.714, 8.108, 16.988], [2.694, 6.193, 15.758], [3.408, 5.309, 18.57], [4.582, 3.472, 15.094], [3.712, 8.647, 22.008], [8.217, 3.108, 11.602], [0.221, 9.93, 18.733], [1.945, 8.952, 18.111], [5.121, 4.56, 14.208], [7.134, 9.734, 18.823], [3.267, 2.832, 14.529], [5.591, 2.325, 15.256], [2.518, 10.304, 17.296], [9.02, 4.097, 19.644], [6.688, 6.1, 11.036], [7.138, 6.48, 13.803], [1.64, 1.733, 12.784], [5.276, 1.285, 17.56], [9.062, 2.561, 19.542], [7.644, 1.85, 19.41], [7.943, 6.407, 17.566], [5.428, 6.754, 16.586], [8.654, 8.709, 17.055], [5.902, 0.526, 16.057], [9.658, 6.947, 16.849], [6.198, 3.77, 12.009], [9.585, 2.041, 20.886], [3.859, 6.003, 16.947], [9.813, 1.928, 18.388]]}, "structure_after_r2SCAN": {"cell_angstrom": [10.5, 10.5, 31.0], "elements": "Si O Si O O O O Si Si Si O Si Si O O O O O Si O O O Si Si O O Si O O Si Si O Si O O O O O Si O O Si O O O O O Si Si O O O O Si Si O O O O O O Si Si O O O O Si O Si O O O Hf Hf O Hf Hf O Hf Hf O O O O O O O O O Hf Hf Hf O O O O O O O Hf Hf Hf Hf O O O O Hf O O O Hf O O Hf O O O O O Hf O O O O O Hf O O O O Hf O Hf Hf Hf Hf O O O O O Hf Mo O O O O P O Mo O Mo O O O O O O O O O O P O O O O Mo Mo O O Mo O", "tags": "1111100100001101100111010101011000010011100001010010110000011100101110112221112112112111112221111212111212121111121222121121221211121111121112211111111111111111111111111111111", "positions_angstrom": [[6.412, 6.919, 9.678], [3.41, 5.446, 10.741], [0.237, 3.692, 10.233], [3.169, 10.232, 12.288], [7.275, 0.347, 9.948], [4.228, 0.771, 6.046], [3.615, 0.023, 8.401], [10.397, 6.504, 10.186], [8.544, 1.323, 6.162], [1.654, 8.799, 6.666], [7.317, 7.693, 6.144], [6.32, 3.353, 6.198], [5.065, 2.548, 11.671], [7.499, 3.443, 9.824], [10.498, 6.438, 8.588], [9.676, 7.837, 10.654], [9.809, 2.469, 10.651], [3.289, 8.769, 6.497], [4.272, 9.977, 7.016], [6.931, 8.373, 10.033], [0.659, 3.41, 20.551], [0.6, 9.796, 11.998], [1.027, 1.058, 5.878], [6.055, 3.162, 9.191], [3.034, 5.487, 8.063], [5.269, 2.102, 10.139], [7.544, 6.204, 6.786], [2.354, 4.806, 13.225], [8.376, 9.32, 8.027], [4.672, 10.388, 12.847], [2.371, 3.122, 12.875], [3.107, 3.1, 7.172], [0.102, 6.146, 7.008], [7.594, 2.522, 5.614], [7.888, 10.376, 5.746], [7.854, 1.645, 12.436], [9.104, 5.886, 6.479], [1.35, 9.315, 8.208], [1.777, 0.401, 11.756], [9.812, 10.356, 9.86], [1.202, 6.541, 11.18], [2.081, 4.222, 7.708], [1.308, 1.248, 7.483], [0.946, 4.78, 6.7], [2.177, 1.953, 5.099], [1.314, 3.918, 11.436], [8.712, 1.345, 7.807], [7.024, 9.622, 11.028], [7.343, 9.203, 6.746], [6.665, 4.953, 6.206], [5.21, 1.388, 12.749], [1.139, 9.95, 5.619], [5.709, 9.543, 11.954], [4.067, 5.636, 9.289], [8.544, 0.18, 8.931], [5.803, 9.532, 7.138], [6.145, 2.661, 7.677], [0.892, 7.412, 6.358], [7.179, 6.339, 8.365], [3.57, 3.044, 11.793], [1.204, 3.648, 8.953], [9.786, 9.374, 11.157], [2.012, 0.276, 8.595], [4.918, 3.121, 5.361], [9.777, 5.009, 10.384], [10.025, 1.533, 5.517], [1.866, 0.732, 10.152], [2.139, 5.352, 11.704], [5.169, 4.497, 9.137], [3.613, 2.255, 5.872], [4.838, 7.045, 9.249], [8.373, 9.539, 11.939], [1.103, 8.654, 24.374], [8.109, 6.982, 25.504], [-0.63, 4.546, 23.896], [-0.673, 5.354, 22.023], [8.144, 1.664, 23.36], [8.027, 9.774, 18.185], [8.119, 3.556, 24.401], [2.61, 3.518, 20.573], [4.496, 6.882, 21.693], [6.36, 5.737, 25.632], [5.959, 3.355, 18.441], [6.433, 0.105, 23.066], [4.608, 0.59, 25.078], [4.306, 8.872, 20.69], [6.185, 7.869, 22.158], [5.139, 8.958, 16.745], [0.571, 6.366, 19.92], [1.383, 8.846, 20.377], [2.85, -0.745, 24.911], [6.352, -0.746, 24.922], [4.607, 6.991, 25.497], [2.791, 5.217, 21.834], [2.84, 2.665, 22.664], [8.069, 9.086, 21.214], [1.035, 0.646, 21.474], [2.862, 8.177, 26.214], [7.11, 0.216, 16.513], [8.11, 0.586, 25.094], [-0.497, -0.734, 21.148], [-0.624, 4.784, 20.047], [2.87, -0.138, 21.0], [2.87, 4.549, 23.894], [-0.962, 4.846, 18.012], [1.109, 0.59, 25.076], [6.31, 5.255, 21.927], [1.098, 6.083, 23.697], [6.348, 4.743, 19.822], [2.981, 0.144, 23.056], [4.779, 0.831, 21.273], [2.941, 1.596, 19.816], [1.05, 1.635, 23.294], [4.62, 3.563, 24.391], [5.147, 6.414, 19.686], [-0.651, -0.748, 24.921], [4.6, 6.082, 23.692], [2.86, 5.735, 25.635], [2.432, 7.136, 18.242], [-0.645, 8.172, 26.222], [4.788, 10.067, 14.45], [6.116, -0.829, 21.152], [6.349, 8.175, 26.222], [4.501, 6.588, 12.918], [1.119, 3.56, 24.392], [-0.64, 5.731, 25.641], [6.411, 2.616, 22.878], [6.375, 4.547, 23.894], [-0.635, 2.649, 22.974], [4.715, 3.548, 20.563], [8.698, 4.203, 12.75], [4.609, 8.655, 24.362], [4.958, 1.937, 19.28], [-0.479, 7.985, 22.147], [5.827, 7.409, 17.952], [8.102, 7.053, 21.88], [4.672, 1.658, 23.274], [1.106, 6.986, 25.502], [8.101, 6.039, 20.172], [8.824, 5.786, 15.555], [-0.731, 0.105, 23.137], [8.113, 6.079, 23.696], [8.103, 8.65, 24.376], [1.17, 6.877, 21.79], [5.875, 5.611, 12.805], [3.817, 3.785, 16.443], [-0.203, 7.363, 17.379], [1.709, 5.551, 16.226], [2.677, 4.494, 18.798], [4.349, 3.226, 15.084], [2.825, 7.767, 22.304], [8.215, 3.061, 11.597], [-0.821, 9.205, 19.144], [1.023, 8.184, 18.511], [5.094, 4.288, 14.335], [6.455, 9.039, 19.149], [3.081, 2.692, 14.358], [5.211, 2.008, 15.444], [1.509, 9.574, 17.698], [8.123, 3.294, 20.059], [6.535, 6.077, 11.071], [6.976, 6.35, 13.826], [1.5, 1.734, 12.662], [4.53, 0.803, 17.61], [8.214, 1.769, 19.858], [6.81, 1.042, 19.725], [7.004, 5.763, 17.833], [4.446, 6.399, 16.832], [7.778, 8.036, 17.218], [5.367, 0.126, 16.154], [8.766, 6.217, 17.15], [6.154, 3.695, 12.044], [8.727, 1.16, 21.172], [3.033, 5.357, 17.232], [8.956, 1.268, 18.648]]}, "run_times": ["melt and quench of 2 cells with the learned potential PET-MAD, 64 runs (175 atoms): 2,249 to 5,786 s each on 4 vCPUs (AMD EPYC, Intel Xeon).", "r²SCAN relaxation, 127 runs (175 atoms): 171 to 1,363 s each on 16 vCPUs (AMD EPYC, Intel Xeon).", "HSE06 single point, 3 runs (175 atoms): 626 to 751 s each on 16 vCPUs (AMD EPYC).", "r²SCAN relaxation (175 atoms): 1,046 s on 16 vCPUs (Intel Xeon)."]}